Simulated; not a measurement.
{"formula": "Cu3Zn(OH)6Cl2", "space_group": "R-3m", "property": "magnetic ground state among collinear orders", "method": {"name": "r²SCAN+U (U = 3 eV on Cu)", "program": "dft", "known_error": "It can choose the wrong order, or give one to a crystal that really has none, and on three antiferromagnets of divalent Cu in our tests, r²SCAN with a U made the strongest coupling 1.3 to 1.9 times the measured one. Its competing phases and elements may have used one too. Put on one zero, their energies agreed within 0.13 meV per atom in nine of ten, but about one magnetic run in fifty ended in another state."}, "notes": ["The moments are spins alone, and a site's is that within a sphere whose radius is about 0.4 of its atom's shortest bond.", "In our tests on ten oxides and oxychlorides of divalent Cu, the gap in r²SCAN with a U missed measured ones by 0.4 eV on average, and was from 1.0 too narrow to 0.4 too wide."], "caution": "Some of these results are doubtful; see the notes after them.", "structure": {"cell": {"a": 6.851, "c": 13.978}, "sites": [["Cu", "9d", 0.5, 0, 0.5], ["Zn", "3a", 0, 0, 0], ["O", "18h", 0.1272, 0.8728, 0.1058], ["H", "18h", 0.1313, 0.8687, 0.5897], ["Cl", "6c", 0, 0, 0.3079]], "relaxed_in": "r²SCAN+U (U = 3 eV on Cu)", "starting_structure": "a measured one from the Crystallography Open Database"}, "values": {"magnetic_order": "antiferromagnetic", "kind_of_order_is_decided_in_this_method": false, "net_moment_μB_per_formula_unit": 0.0, "site_moments_μB": {"Cu": [0.72, -0.72], "O": [0.05, -0.05, 0.0]}, "list_of_orders": [{"order": "spins opposed in 2/3 of the Cu–Cu pairs at 3.41 Å, 1/3 at 5.08 Å and 2/3 at 5.91 Å", "energy_meV_per_magnetic_atom": -16.2}, {"order": "the ground state's order (spins opposed in 2/3 of the Cu–Cu pairs at 3.41 Å, 1/3 at 5.08 Å and 1/3 at 5.91 Å)", "energy_meV_per_magnetic_atom": -16.0}, {"order": "spins opposed in 2/3 of the Cu–Cu pairs at 3.41 Å, 2/3 at 5.08 Å and 1/3 at 5.91 Å", "energy_meV_per_magnetic_atom": -15.9}, {"order": "spins opposed in 2/3 of the Cu–Cu pairs at 3.41 Å, 2/3 at 5.08 Å and 2/3 at 5.91 Å", "energy_meV_per_magnetic_atom": -15.9}, {"order": "parallel spins", "energy_meV_per_magnetic_atom": 0}]}, "measured": ["Measurements find no magnetic order, down to 0.05 K (quoted by Ono et al., arXiv:0811.3291, 2008)."], "ground_state": {"method": "r²SCAN+U", "program": "dft", "energy_above_hull_meV_per_atom": 0}, "notes_on_the_results": {"notes": ["By their coarse meshes of k-points, the list's energies can be several meV off.", "The magnetic order is undecided, since the lowest states are too close to rank with confidence. One of them has a net moment of 1.0 μB per formula unit, and the values are for another. Spins are opposed in 2/3 of the Cu–Cu pairs at 3.43 Å. The spins form (110) layers 1.7 Å apart, two up and two down.", "This is the lowest state found from seven collinear starts. The list's distances and energies, per Cu, are from rougher runs with fewer k-points, on the structure relaxed from parallel spins. With the two compared states relaxed and with the full k-points, this state lies 17.4 meV per Cu below parallel spins. The order that is lowest in the list has no final run to set against this one, so the pattern of the opposed spins is in doubt. The gap depends on the order: in r²SCAN+U and on the same k-points, another state, with a net moment of 1.0 μB per formula unit, has a gap that is 0.26 eV narrower. The list leaves out further states, from −0.3 up.", "By our own fit to the orders' energies, the Cu–Cu pairs at 3.41 Å favour opposed spins, yet this order has 1/3 of them parallel. So a non-collinear order, which this search leaves out, may be lower.", "In its magnetic order, a distortion shifts atoms by up to 0.02 Å, which is averaged out in the structure that is given.", "The electrons with a U may settle in several states, and this is the lowest that a search found in this cell."]}}